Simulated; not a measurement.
{"film": "amorphous In₂O₃", "defect": "one H in an oxygen vacancy", "method": "Plane-wave PAW DFT in VASP 6.6.1, with the potentials In_d, Ga_d_GW, Zn, O and H, at 450 eV, in a periodic amorphous cell of about 72 metal atoms, made self-consistent at the one k-point (¼, ¼, ¼). Each run begins with a rough one in PBEsol, which in a charged cell gives a BRMIX warning, as it starts from neutral atoms. Every run is a single point at a structure that r²SCAN relaxed in our DFT code, in a cell that a learned potential had quenched. A defect's structure is a minimum from a search about one site. It needn't be the lowest there, nor its charge the stable one. The cell has one defect for about 100 O, and a uniform background cancels any charge. Its O are matched to the perfect film's by the least movement, which also names any vacant site, and a distance from the defect is from the nearest of that site and its H. r²SCAN and LAK are meta-GGAs, and HSE06 is a screened hybrid. A quadrupole coupling, as NMR sees it, is C_Q = eQV_zz/h, where V_zz is the largest principal value in size of the electric field gradient at the nucleus, with the atoms at rest and no spin. η is that tensor's asymmetry, from 0 to 1, and near 1 the sign of C_Q means little. Q is 2.85783 for ²H, −25.58 for ¹⁷O, 772 for ¹¹⁵In, 107 for ⁷¹Ga and 122 for ⁶⁷Zn, in mb (Pyykkö, Mol. Phys. 116, 1328, 2018), the last good to 8%. The cores are frozen, so their polarisation is left out. The atoms described are any H, any hydroxyl's O, the nearest metal to any H on metal and, where electrons are trapped, the nearby metal or pair of metals whose spheres gain most s electrons in r²SCAN. Beside an H, those must also match the metals that hold the electrons in our DFT code. If that leaves no O or no metal, the most changed one is added, which is that within 4 Å whose 1s level the defect moves most, up or down. In, Ga and Zn count as bonded to O within 2.65, 2.35 and 2.5 Å, and to H within 2.45, 2.2 and 2.25, and H to O within 1.3.", "film's_making": "The film is modelled by 7 cubic, periodic and stoichiometric cells of 180 atoms, with no surface and no hydrogen of their own. A learned potential cooled each from a melt, at 30 K/ps from 1,900 to 700 K, at no pressure. Most compositions were cooled more slowly, but those like this one then tend to crystallise. 5 more of this film's cells were dropped for beginning to crystallise. r²SCAN relaxed the cells to zero pressure, though a cube keeps a shear stress of about 1 GPa, and aged them: it put a vacancy (neutral, and +2) or a proton at each O, or a hydride beside each metal atom, relaxed, undid that and relaxed again, and kept any form that was over 0.04 eV lower with no O–O or metal–metal bond. A wider search can still find lower ones. A sputtered or ALD film isn't made so, and its structure may differ.", "known_errors": "Against PySCF's r²SCAN with all electrons in 11 small molecules, the gradients at In, Ga and Zn were on average 10 to 12% too small with the usual potentials, and 2 to 4% with semicore ones, which free the next s and p shells. With either they were about 4% too small at O, and 3% too large at H. In four cells of amorphous InGaZnO₄, semicore potentials raised In's by 10%, Ga's by 9% and Zn's by 4%. No value here is corrected for that. In five defects' cells with the usual potentials, a cutoff of 600 eV or four k-points moved an element's in r²SCAN by under 1% on average. No larger cell was tried, and no second code has repeated a film.", "lab_check": "Against seven measured couplings of Zn, Ga and O in crystalline oxides and hydroxides, r²SCAN's median miss was 20%, which misses our bar of 15%, LAK's 20% and HSE06's 18%. r²SCAN's were 20 to 26% too small at three Ga, 43% at the one Zn, and up to 17% too large at three O. With semicore potentials, which we tried afterwards, its median miss was 18%. We found none at In or H, or in a film.", "series": "Quadrupole couplings: single H atoms in oxygen vacancies in amorphous In₂O₃", "cell": {"name": "cell 1, site 159", "atoms_with_no_defect": "In72 O108", "side_Å": 13.46, "film's_density_g/cm³": 6.77}, "charge": "+1", "hydrogen_is": "H on metal", "metals_about_the_vacant_site_in_the_perfect_film": "In3", "atoms_within_4_Å_of_the_defect_or_described_below,_by_their_numbers_in_this_cell,_xyz_in_Å": "the vacant site: -0.02 -0.30 0.10; H 179: 0.00 0.00 0.00; In 59: -1.00 0.17 -1.49; In 56: 2.08 0.48 -0.12; In 52: -0.77 -2.43 0.89; O 149: 0.29 -1.48 2.39; O 85: -1.94 -1.91 -0.74; O 109: 1.45 0.49 -2.29; O 76: 1.52 1.24 2.12; O 92: 2.77 -1.49 -0.07; O 170: 1.82 2.54 -0.49; O 88: -3.04 0.72 -1.14; O 128: -1.12 2.42 -1.99; In 47: -0.03 0.35 3.39; O 154: -0.87 3.21 0.74; O 83: -0.93 -0.37 -3.49; O 116: 0.37 -2.86 -2.60; In 16: 1.04 3.23 1.57; O 136: 0.28 -4.10 0.36; In 10: 0.94 2.70 -2.56", "nuclei": [{"nucleus": "²H of atom 179", "is": "an H on metal", "neighbours_(and_how_many_O_each_metal_has)": "In at 1.81 Å (5 O), In at 2.14 Å (5 O); nearest O at 2.76 and 2.82 Å", "C_Q_MHz": {"r²SCAN": 0.046, "LAK": 0.048, "HSE06": 0.047}, "η": {"r²SCAN": 0.43, "LAK": 0.44, "HSE06": 0.43}}, {"nucleus": "¹⁷O of atom 149", "is": "the most changed O within 4 Å", "neighbours_(and_how_many_O_each_metal_has)": "In at 2.07 Å (4 O), In at 2.11 Å (5 O), In at 2.17 Å (6 O)", "from_the_defect_Å": 2.59, "in_the_perfect_film": "In at 2.09 Å (5 O), In at 2.09 Å (6 O), In at 2.11 Å (5 O)", "moved_from_there_Å": 0.19, "in_the_perfect_film_in_r²SCAN": {"C_Q_MHz": 5.74, "η": 0.28}, "C_Q_MHz": {"r²SCAN": 5.99, "LAK": 5.62, "HSE06": 6.27}, "η": {"r²SCAN": 0.56, "LAK": 0.54, "HSE06": 0.58}}, {"nucleus": "¹¹⁵In of atom 59", "is": "the nearest metal to an H on metal", "neighbours": "O at 2.08, 2.13, 2.31, 2.40 and 2.61 Å; H at 1.81 Å; nearest metal In at 3.22 Å", "from_the_defect_Å": 1.81, "in_the_perfect_film": "O at 2.02, 2.07, 2.11, 2.29 and 2.60 Å; nearest metal In at 3.20 Å", "moved_from_there_Å": 0.09, "in_the_perfect_film_in_r²SCAN": {"C_Q_MHz": -315, "η": 0.98}, "C_Q_MHz": {"r²SCAN": -287, "LAK": -286, "HSE06": -299}, "η": {"r²SCAN": 0.63, "LAK": 0.64, "HSE06": 0.64}}], "other_atoms_within_4_Å": {"columns": "the atom (and its neighbours), its distance from the defect in Å, C_Q in MHz in the perfect film in r²SCAN, the same here in r²SCAN, LAK and HSE06, and η here in r²SCAN", "rows": ["In 56 (5 O and 1 H, was 6 O) 2.14 271 -335 -333 -357 0.88", "In 52 (4 O, was 5 O) 2.39 149 247 245 260 0.43", "O 85 (In4) 2.64 3.40 -3.73 -3.45 -3.96 0.98", "O 109 (In5, was In4) 2.76 -1.36 -1.01 -0.92 -1.08 0.69", "O 76 (In4) 2.89 2.34 1.15 0.98 1.27 0.01", "O 92 (In3) 3.04 4.64 4.59 4.23 4.85 0.45", "O 170 (In4) 3.17 -1.21 1.30 1.17 1.43 0.89", "O 88 (In4) 3.32 3.08 2.66 2.33 2.92 0.49", "O 128 (In4) 3.33 4.73 4.62 4.32 4.86 0.41", "In 47 (5 O) 3.35 196 182 180 -191 0.97", "O 154 (In3) 3.41 5.22 4.99 4.56 5.21 0.06", "O 83 (In3) 3.63 3.90 3.90 3.57 4.20 0.60", "O 116 (In3) 3.74 4.52 4.31 4.02 4.54 0.63", "In 16 (5 O) 3.74 102 -87 -88 -92 0.54", "O 136 (In3) 3.82 3.91 3.79 3.40 4.07 0.38", "In 10 (6 O) 3.84 -181 -193 -192 -205 0.57"]}, "run_times": ["r²SCAN ground state, with core levels and field gradients, in VASP, 2 runs (180 atoms): 620 to 775 s each on 16 vCPUs (AMD EPYC, Intel Xeon).", "LAK ground state, with core levels and field gradients, in VASP (180 atoms): 997 s on 16 vCPUs (AMD EPYC).", "HSE06 ground state, with core levels and field gradients, in VASP (180 atoms): 2,469 s on 16 vCPUs (Intel Xeon)."]}